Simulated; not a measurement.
{"subject": "A step of wet etching: the Si–H bond of SiH(GeH₃)₂–H, attacked in water by H₂O₂, as an oxidant, with 3 further water molecules", "context": "The cluster is a free molecule that stands for one site of SiGe, with no lattice to hold it. The etchant is met in peroxide baths. Clusters and etchants are crossed systematically, so this needn't be a workable etch, and one step's rate isn't a film's etch rate.", "cluster_smiles": "[GeH3][SiH:1]([GeH3])[H:2]", "etchant_smiles": "[OH:3][OH:4]", "numbered_atoms": "1 is the centre, 2 leaves it, and 3 or an atom like it attacks, and parts from 4. Protons on N, O, S and halogens are free to move, so the names are of the starting forms.", "total_charge": 0, "method": {"search": "A learned potential (OrbMol-v2), with a correction for the solvent that we fitted to DFT, searched at random for the complexes, intermediates and saddles, with protons passing directly or by way of the other molecules. It kept only paths on which the named etchant breaks the named bond, though a water may bind the centre too, and which leave the cluster's other bonds whole. So an attack by another of the molecules, on another bond or on a capping group may be faster. Most of that search ran on a quicker network that we taught to copy the potential, which then refined the lowest. A further search sought only a 1,2-shift, in which the oxidant's O binds one end of the bond, and the other end moves on to it as the oxidant splits. All structures are closed shells, so no path by way of radicals, or of the solid's own electrons and holes, was searched.", "structures_and_vibrations": "B3LYP-D4 in PySCF, in a C-PCM continuum of water with SMD's radii (but at least 2 Å for metals), then converged the lowest candidates, followed each saddle downhill to both its ends by relaxations in short steps, and gave the vibrations, by differences of its forces. Its basis is def2-SVP on H to F, and def2-TZVP on heavier atoms without the main groups' f functions, with diffuse functions on N, chalcogens and halogens. Every structure, vibration and energy here is from DFT or beyond. ", "energies": "Final energies are single points by PySCF, in the def2-TZVPD basis with density fitting, in SMD's continuum of water at 25 °C, with SMD18's radii for Br and I and at least 2 Å for each metal. Elements past Kr have def2's scalar-relativistic core potentials, and there is no other relativity, no spin–orbit coupling and no counterpoise correction. The second continuum is C-PCM, with 1.2 times the van der Waals radii (1.32 Å for H, and at least 2.4 Å for metals) and no surface tensions. The values in a vacuum are on the same structures. There most ions with two or more negative charges don't bind their last electrons, which only the basis holds in. CCSD(T) is a composite estimate of its basis limit in a vacuum, with ωB97M-V's solvation energy added: Hartree–Fock in quadruple zeta, MP2's correlation extrapolated from triple and quadruple zeta (both by PySCF), and Psi4's DLPNO-CCSD(T) less its local MP2 in triple zeta, with its normal cut-offs, but for a tight one on pairs and looser ones on triples. The bases are jun-cc-pV(n+d)Z for H, B to F and Al to Cl, cc-pwCVnZ for the d block, and aug-cc-pwCVnZ less its highest diffuse shell for the heavier p block, with core potentials from Cu on. The d block's outer cores and the heavier p block's d shells are correlated, and other cores are frozen. On 14 small reactions of ours, the local approximation was 0.014 eV (0.6% of their mean size) from canonical CCSD(T) on average, and at most 0.04 eV (3%), and bound every complex a little too weakly.", "charges_and_bond_orders": "Charges, Wiberg's bond orders (both in intrinsic atomic orbitals) and frontier levels are ωB97M-V's in SMD. Atoms are numbered by their lines in that point's own structure, and angles are in degrees.", "free_energies": "A free energy adds to each method's energy the zero-point and thermal terms of a rigid rotor and harmonic oscillator, with Grimme's free-rotor entropy for soft modes, at 1 mol/L. Each state is the lowest arrangement that was found for it, with no symmetry number or entropy of conformers, so values are for one bond. Changes of conformer and of hydrogen bonds, the moves of protons away from an intermediate's centre or within the reactants' and products' complexes, and a metal's uptake of water are all taken to be fast.", "barriers_and_rates": "The barrier is the largest rise in free energy along the path, from the separate reactants, their complex, or any intermediate that is reached before that rise's top. B3LYP-D4, with estimated thermal terms, judges which minima off the path are so reached. But where such a minimum seemed deep enough to raise the barrier, and its way in lay within about 30 kJ/mol of that top, ωB97M-V at 25 °C settles it for all methods. Every method's barrier is along the path that is lowest by ωB97M-V, which needn't be its own lowest. Rates are Eyring's, with no tunnelling or recrossing. The continuum is that of pure water at 25 °C at every temperature, which is a rough stand-in for a hot or concentrated bath, and its own entropy is counted in the energy. Bringing molecules together costs a gas's entropy here, so a barrier from the separate reactants probably grows too fast with temperature, by roughly 15 kJ/mol in 100 K, and these rates give no reliable activation energy."}, "known_errors": "These calculations missed their check against measurements, in every method. On 31 measured rates of molecules in water, ωB97M-V's barriers are 13 kJ/mol (17%) off on average, which is over a hundredfold in rate. It orders 49 of 53 clearly different pairs of molecules' rates rightly, but its differences are about as far off as the measured ones are large. Against 19 etch rates of Si, Ge and their compounds, each taken as one site's barrier, it's 27 kJ/mol (30%) off, and orders only 16 of 21 clear pairs rightly, so it doesn't predict selectivities. Its 22 activation energies are 30 kJ/mol (51%) too low on average. No molecule tested an oxidation, fluoride's attack on Si, or any bond of Si or Ge but Si–O, and nothing tested HfO₂, ZrO₂, a low-k film or any III–V compound but AlN. For Si–Si and Si–H bonds, ωB97M-V's barriers are 4 kJ/mol (5%) off on average against five etch rates of silicon, in baths with no oxidant. In our oxidations by peroxides, ωB97M-V is on average 14 kJ/mol (about 12% of the barrier) above CCSD(T) at 100 highest saddles whose O–O is over 1.7 Å, by up to 49, but on average level with it at 292 shorter ones. So a barrier with a long O–O is probably too high, and its choice between two mechanisms with unlike O–O lengths is unreliable. The products' complex is the lowest oxidised form that was found, which may lie further steps beyond the last saddle. In our own tests, three new searches in place of the one, with an earlier and less thorough way of following them up, moved 102 barriers by 4 kJ/mol (6%) on average, 13 of them by over 10, and by at most 26. Converging and vibrating the structures again in a triple-zeta basis on every atom moved 21 smaller cases' barriers by 1.2 kJ/mol (1.4%) on average, and by at most 4. The forces leave out the grid's response. Adding it, on a finer grid, moved 34 structures' free energies by 0.3 kJ/mol on average (0.4% of a typical barrier), and by at most 3.", "separate_reactants": {"about": "The zero of every level is the cluster alone at 1 mol/L, and the etchant together with its waters at 1 mol/L, each in the continuum.", "cluster": {"centre": "Si2", "centre's_charge": 0.28, "centre's_neighbours": [{"atoms": "Si2–H7", "group": "H, which leaves", "length_ang": 1.488, "bond_order": 0.96, "charge": -0.12}, {"atoms": "Si2–Ge1", "group": "GeH₃", "length_ang": 2.391, "bond_order": 1.0, "charge": 0.23, "angle_from_the_leaving_atom": 110}, {"atoms": "Si2–Ge3", "group": "GeH₃", "length_ang": 2.39, "bond_order": 1.0, "charge": 0.23, "angle_from_the_leaving_atom": 110}, {"atoms": "Si2–H8", "group": "H", "length_ang": 1.488, "bond_order": 0.96, "charge": -0.12, "angle_from_the_leaving_atom": 108}], "highest_filled_eV": -9.557, "lowest_empty_eV": 1.316}, "etchant_with_its_waters": {"molecules": "H₂O₂ + 3 H₂O", "highest_filled_eV": -10.452}}, "mechanism": "oxidation in several steps", "lowest_path_found": [{"point": "the reactants' complex", "molecules": "Ge₂SiH₈ + H₂O₂ + 3 H₂O", "free_energy_at_25_C_kJ_per_mol": {"ωB97M-V": 27.1, "PBE0-D3(BJ)": 26.7, "r²SCAN-D4": 27.4, "LC-ωPBE-D3(BJ)": 26.8, "ωB97M-V in C-PCM": 38.8}, "energy_without_thermal_terms_by_ωB97M-V_kJ_per_mol": -23.9, "centre": "Si2", "centre's_charge": 0.28, "centre's_neighbours": [{"atoms": "Si2–H4", "group": "H, which leaves", "length_ang": 1.485, "bond_order": 0.96, "charge": -0.12}, {"atoms": "Si2–Ge1", "group": "GeH₃", "length_ang": 2.389, "bond_order": 1.0, "charge": 0.23, "angle_from_the_leaving_atom": 110}, {"atoms": "Si2–Ge3", "group": "GeH₃", "length_ang": 2.392, "bond_order": 1.0, "charge": 0.23, "angle_from_the_leaving_atom": 110}, {"atoms": "Si2–H13", "group": "H", "length_ang": 1.489, "bond_order": 0.96, "charge": -0.11, "angle_from_the_leaving_atom": 108}]}, {"point": "saddle 1", "what": "Between the two ends of its descents, Si2–O5 forms, H17 moves from O9 to O8 and H24 moves from O5 to O9.", "unstable_mode_per_cm": "501i", "that_mode_mostly_changes": ["O9–H17", "O8–H17"], "free_energy_at_25_C_kJ_per_mol": {"ωB97M-V": 101.9, "PBE0-D3(BJ)": 94.4, "r²SCAN-D4": 81.4, "LC-ωPBE-D3(BJ)": 107.3, "ωB97M-V in C-PCM": 105.7}, "energy_without_thermal_terms_by_ωB97M-V_kJ_per_mol": 56.6, "note": "By ωB97M-V, with the thermal terms, it lies under a neighbouring minimum, and so is no barrier from that side.", "centre": "Si2", "centre's_charge": 0.54, "centre's_neighbours": [{"atoms": "Si2–H4", "group": "H, which leaves", "length_ang": 1.492, "bond_order": 0.91, "charge": -0.17}, {"atoms": "Si2–Ge1", "group": "GeH₃", "length_ang": 2.409, "bond_order": 0.93, "charge": 0.17, "angle_from_the_leaving_atom": 122}, {"atoms": "Si2–Ge3", "group": "GeH₃", "length_ang": 2.524, "bond_order": 0.77, "charge": 0.03, "angle_from_the_leaving_atom": 92}, {"atoms": "Si2–O5", "group": "O(O)", "length_ang": 1.95, "bond_order": 0.33, "charge": -0.5, "hydrogen_bonds_accepted": 2, "angle_from_the_leaving_atom": 88}, {"atoms": "Si2–H13", "group": "H", "length_ang": 1.49, "bond_order": 0.91, "charge": -0.17, "angle_from_the_leaving_atom": 117}], "other_changing_bonds": [{"atoms": "O8–H17", "length_ang": 1.178, "bond_order": 0.45}, {"atoms": "O9–H17", "length_ang": 1.243, "bond_order": 0.39}, {"atoms": "O9–H24", "length_ang": 1.021, "bond_order": 0.67}]}, {"point": "intermediate 1", "what": "an adduct", "molecules": "Ge₂SiH₉O₂⁻ + H₃O⁺ + 2 H₂O", "free_energy_at_25_C_kJ_per_mol": {"ωB97M-V": 107.3, "PBE0-D3(BJ)": 101.1, "r²SCAN-D4": 88.8, "LC-ωPBE-D3(BJ)": 109.4, "ωB97M-V in C-PCM": 113.6}, "energy_without_thermal_terms_by_ωB97M-V_kJ_per_mol": 56.2, "centre": "Si2", "centre's_charge": 0.42, "centre's_neighbours": [{"atoms": "Si2–H4", "group": "H, which leaves", "length_ang": 1.544, "bond_order": 0.81, "charge": -0.25}, {"atoms": "Si2–Ge1", "group": "GeH₃", "length_ang": 2.393, "bond_order": 0.97, "charge": 0.2, "angle_from_the_leaving_atom": 94}, {"atoms": "Si2–Ge3", "group": "GeH₃", "length_ang": 2.406, "bond_order": 0.94, "charge": 0.18, "angle_from_the_leaving_atom": 93}, {"atoms": "Si2–O5", "group": "O(O)", "length_ang": 2.059, "bond_order": 0.27, "charge": -0.51, "hydrogen_bonds_accepted": 2, "angle_from_the_leaving_atom": 175}, {"atoms": "Si2–H13", "group": "H", "length_ang": 1.497, "bond_order": 0.91, "charge": -0.16, "angle_from_the_leaving_atom": 96}]}, {"point": "saddle 2", "what": "Between the two ends of its descents, H4–O6 forms, Si2–H4 breaks and O5–O6 breaks.", "unstable_mode_per_cm": "552i", "that_mode_mostly_changes": ["H4–O6", "O5–O6"], "free_energy_at_25_C_kJ_per_mol": {"ωB97M-V": 145.5, "PBE0-D3(BJ)": 131.4, "r²SCAN-D4": 100.6, "LC-ωPBE-D3(BJ)": 166.0, "ωB97M-V in C-PCM": 146.8}, "energy_without_thermal_terms_by_ωB97M-V_kJ_per_mol": 99.9, "centre": "Si2", "centre's_charge": 0.58, "centre's_neighbours": [{"atoms": "Si2–H4", "group": "H, which leaves", "length_ang": 1.545, "bond_order": 0.7, "charge": -0.12}, {"atoms": "Si2–Ge1", "group": "GeH₃", "length_ang": 2.399, "bond_order": 0.95, "charge": 0.17, "angle_from_the_leaving_atom": 121}, {"atoms": "Si2–Ge3", "group": "GeH₃", "length_ang": 2.477, "bond_order": 0.82, "charge": 0.09, "angle_from_the_leaving_atom": 90}, {"atoms": "Si2–O6", "group": "O(O)", "length_ang": 1.846, "bond_order": 0.42, "charge": -0.53, "hydrogen_bonds_accepted": 1, "angle_from_the_leaving_atom": 64}, {"atoms": "Si2–H13", "group": "H", "length_ang": 1.491, "bond_order": 0.9, "charge": -0.17, "angle_from_the_leaving_atom": 123}], "other_changing_bonds": [{"atoms": "H4–O6", "length_ang": 1.814, "bond_order": 0.15}, {"atoms": "O5–O6", "length_ang": 1.647, "bond_order": 0.75}], "other_imaginary_modes_counted_as_real_per_cm": ["87i"]}, {"point": "the products' complex", "molecules": "Ge₂SiH₈O + 4 H₂O", "free_energy_at_25_C_kJ_per_mol": {"ωB97M-V": -390.2, "PBE0-D3(BJ)": -388.8, "r²SCAN-D4": -390.6, "LC-ωPBE-D3(BJ)": -392.6, "ωB97M-V in C-PCM": -384.3}, "energy_without_thermal_terms_by_ωB97M-V_kJ_per_mol": -448.1, "centre": "Si2", "centre's_charge": 0.76, "centre's_neighbours": [{"atoms": "Si2–H4", "group": "H(O), which leaves", "length_ang": 2.931, "bond_order": 0, "charge": 0.39}, {"atoms": "Si2–Ge1", "group": "GeH₃", "length_ang": 2.395, "bond_order": 0.96, "charge": 0.18}, {"atoms": "Si2–Ge3", "group": "GeH₃", "length_ang": 2.393, "bond_order": 0.97, "charge": 0.19}, {"atoms": "Si2–O6", "group": "OH", "length_ang": 1.668, "bond_order": 0.75, "charge": -0.9, "hydrogen_bonds_accepted": 0}, {"atoms": "Si2–H13", "group": "H", "length_ang": 1.491, "bond_order": 0.9, "charge": -0.16}], "imaginary_modes_counted_as_real_per_cm": ["10i"]}], "barrier": {"at_25_C_kJ_per_mol": {"ωB97M-V": 145.5, "PBE0-D3(BJ)": 131.4, "r²SCAN-D4": 100.6, "LC-ωPBE-D3(BJ)": 166.0, "ωB97M-V in C-PCM": 146.8}, "range_over_the_methods_kJ_per_mol": 65.4, "that_range_as_percent_of_ωB97M-V's_barrier": 45, "by_ωB97M-V_it_runs": "from the separate reactants to saddle 2", "its_parts_by_ωB97M-V_kJ_per_mol": {"energy_in_a_vacuum": 79.9, "the_continuum": 20.0, "zero_point_energy": -4.3, "thermal_enthalpy": 1.3, "minus_T_times_entropy": 48.6}, "the_same_rise_by_the_structures'_B3LYP-D4_kJ_per_mol": 137.9}, "rates": [{"celsius": 25, "barrier_by_ωB97M-V_kJ_per_mol": 145.5, "log10_of_the_rate_per_second_with_1_mol_per_L_of_etchant": {"ωB97M-V": -12.7, "PBE0-D3(BJ)": -10.2, "r²SCAN-D4": -4.8, "LC-ωPBE-D3(BJ)": -16.3, "ωB97M-V in C-PCM": -12.9}, "log10_of_the_dilute_rate_constant_from_the_separate_reactants_by_ωB97M-V_L_per_mol_s": -12.7}, {"celsius": 80, "barrier_by_ωB97M-V_kJ_per_mol": 155.2, "log10_of_the_rate_per_second_with_1_mol_per_L_of_etchant": {"ωB97M-V": -10.1, "PBE0-D3(BJ)": -8.0, "r²SCAN-D4": -3.4, "LC-ωPBE-D3(BJ)": -13.1, "ωB97M-V in C-PCM": -10.3}}], "another_path": {"mechanism": "oxidation in one step", "points": ["the reactants' complex", {"point": "saddle 3", "what": "Between the two ends of its descents, Si2–O5 forms, H4–O5 forms, Si2–H4 breaks and O5–O6 breaks.", "unstable_mode_per_cm": "530i", "that_mode_mostly_changes": ["H4–O5", "O5–O6"], "free_energy_at_25_C_kJ_per_mol": {"ωB97M-V": 147.4, "PBE0-D3(BJ)": 133.1, "r²SCAN-D4": 105.0, "LC-ωPBE-D3(BJ)": 165.9, "ωB97M-V in C-PCM": 155.5}, "energy_without_thermal_terms_by_ωB97M-V_kJ_per_mol": 96.9, "centre": "Si2", "centre's_charge": 0.54, "centre's_neighbours": [{"atoms": "Si2–H4", "group": "H, which leaves", "length_ang": 1.535, "bond_order": 0.72, "charge": -0.11}, {"atoms": "Si2–Ge1", "group": "GeH₃", "length_ang": 2.469, "bond_order": 0.83, "charge": 0.1, "angle_from_the_leaving_atom": 92}, {"atoms": "Si2–Ge3", "group": "GeH₃", "length_ang": 2.397, "bond_order": 0.95, "charge": 0.17, "angle_from_the_leaving_atom": 123}, {"atoms": "Si2–O5", "group": "O(O)", "length_ang": 1.903, "bond_order": 0.39, "charge": -0.53, "hydrogen_bonds_accepted": 1, "angle_from_the_leaving_atom": 63}, {"atoms": "Si2–H13", "group": "H", "length_ang": 1.488, "bond_order": 0.91, "charge": -0.16, "angle_from_the_leaving_atom": 121}], "other_changing_bonds": [{"atoms": "H4–O5", "length_ang": 1.814, "bond_order": 0.15}, {"atoms": "O5–O6", "length_ang": 1.644, "bond_order": 0.75}]}, "the products' complex"], "barrier_at_25_C_kJ_per_mol": {"ωB97M-V": 147.4, "PBE0-D3(BJ)": 133.1, "r²SCAN-D4": 105.0, "LC-ωPBE-D3(BJ)": 165.9, "ωB97M-V in C-PCM": 155.5}}, "rival_saddles": [{"between_the_same_states_as": "saddle 3", "point": "saddle 4", "what": "Between the two ends of its descents, Si2–O6 forms, H4–O6 forms, Si2–H4 breaks, O5–O6 breaks, H18 moves from O6 to O9, H19 moves from O7 to O5, H21 moves from O8 to O7 and H24 moves from O9 to O8.", "unstable_mode_per_cm": "813i", "that_mode_mostly_changes": ["H4–O6", "Si2–H4"], "free_energy_at_25_C_kJ_per_mol": {"ωB97M-V": 184.5, "PBE0-D3(BJ)": 144.1, "r²SCAN-D4": 102.8, "LC-ωPBE-D3(BJ)": 208.3, "ωB97M-V in C-PCM": 193.2}, "energy_without_thermal_terms_by_ωB97M-V_kJ_per_mol": 142.3, "centre": "Si2", "centre's_charge": 0.33, "centre's_neighbours": [{"atoms": "Si2–H4", "group": "H, which leaves", "length_ang": 1.637, "bond_order": 0.54, "charge": 0.04}, {"atoms": "Si2–Ge1", "group": "GeH₃", "length_ang": 2.392, "bond_order": 0.99, "charge": 0.26, "angle_from_the_leaving_atom": 107}, {"atoms": "Si2–Ge3", "group": "GeH₃", "length_ang": 2.394, "bond_order": 0.99, "charge": 0.27, "angle_from_the_leaving_atom": 102}, {"atoms": "Si2–O6", "group": "OH(O)", "length_ang": 2.873, "bond_order": 0.14, "charge": -0.48, "hydrogen_bonds_accepted": 0, "angle_from_the_leaving_atom": 7}, {"atoms": "Si2–H13", "group": "H", "length_ang": 1.487, "bond_order": 0.96, "charge": -0.1, "angle_from_the_leaving_atom": 105}], "other_changing_bonds": [{"atoms": "H4–O6", "length_ang": 1.267, "bond_order": 0.38}, {"atoms": "O5–O6", "length_ang": 1.839, "bond_order": 0.55}]}], "net_reaction": {"about": "That bond's reaction with the neutral reagent, between separate molecules in the continuum with no explicit water, each at 1 mol/L but for water, which is pure. The path's own products may differ from these, as by taking up water. Against eight measured equilibria, ωB97M-V's net reactions are 28 kJ/mol (109%) too favourable for the four in which HF replaces a borate's OH, and 6 (47%) off on average for the rest.", "smiles": "OO + [GeH3][SiH2][GeH3] >> O + O[SiH]([GeH3])[GeH3]", "free_energy_at_25_C_kJ_per_mol": {"ωB97M-V": -401.6, "PBE0-D3(BJ)": -395.4, "r²SCAN-D4": -398.2, "LC-ωPBE-D3(BJ)": -402.0, "CCSD(T)": -413.0, "ωB97M-V in C-PCM": -399.1}, "energy_without_thermal_terms_by_ωB97M-V_kJ_per_mol": -418.6}, "starts_in_the_search": 11622, "doubts": ["Some of these results are doubtful; see the notes after them."], "series": ["Si–H, with H or GeH₃ on the centre, in which what changes is the number of GeH₃ groups on the centre", "MH–H with two M′H₃ groups, in which what changes is the elements M and M′", "SiH(GeH₃)₂–H with each etchant"], "structures_ang": {"the separate cluster": ["Ge -1.961 -0.333 0.190", "Si 0.163 0.576 0.803", "Ge 1.845 -0.081 -0.761", "H -2.370 0.162 -1.212", "H -1.897 -1.874 0.157", "H -3.062 0.081 1.189", "H 0.534 0.108 2.167", "H 0.075 2.062 0.844", "H 1.973 -1.617 -0.805", "H 3.225 0.506 -0.394", "H 1.476 0.410 -2.177"], "the reactants' complex": ["Ge 0.130 2.767 1.190", "Si -1.137 1.548 -0.428", "Ge 0.059 1.386 -2.493", "H -1.450 0.190 0.085", "O 0.644 -0.608 2.423", "O 0.535 -2.034 2.615", "O -1.431 -2.588 0.776", "O 0.399 -2.220 -1.296", "O 2.098 -0.651 0.166", "H -0.553 2.753 2.574", "H 0.277 4.238 0.745", "H 1.544 2.174 1.342", "H -2.430 2.246 -0.668", "H -0.118 2.675 -3.322", "H -0.444 0.196 -3.340", "H 1.568 1.186 -2.244", "H 1.212 -0.546 1.603", "H -0.213 -2.276 2.012", "H -1.890 -3.441 0.844", "H -2.135 -1.919 0.778", "H -0.319 -2.362 -0.638", "H -0.024 -1.759 -2.037", "H 1.510 -1.175 -0.436", "H 2.168 0.222 -0.250"], "saddle 1": ["Ge 0.203 -1.258 -1.403", "Si 0.491 1.119 -1.138", "Ge 1.217 1.425 -3.536", "H 1.765 1.697 -0.620", "O -0.051 0.827 0.712", "O -0.052 2.062 1.485", "O 1.029 -1.038 2.360", "O -1.355 -1.950 2.751", "O -2.319 -0.264 1.312", "H -0.371 -2.065 -0.215", "H 1.570 -1.893 -1.758", "H -0.722 -1.525 -2.616", "H -0.654 2.057 -1.305", "H 0.169 1.083 -4.648", "H 2.481 0.634 -4.015", "H 1.602 2.905 -3.886", "H -1.893 -1.157 2.066", "H 0.888 2.164 1.721", "H 0.734 -0.317 1.740", "H 1.412 -0.586 3.127", "H -1.443 -2.830 2.346", "H -0.370 -1.685 2.678", "H -2.858 0.367 1.816", "H -1.473 0.229 1.025"], "intermediate 1": ["Ge 1.227 -0.605 2.813", "Si 0.069 1.152 1.674", "Ge 1.040 2.022 -0.348", "H 0.673 2.268 2.554", "O -0.796 -0.212 0.396", "O -1.783 -1.040 1.068", "O -0.469 -1.283 -3.065", "O 0.696 -1.904 -0.957", "O -1.943 0.356 -1.898", "H 2.756 -0.352 2.757", "H 0.871 -0.645 4.323", "H 0.998 -2.035 2.270", "H -1.353 1.409 2.068", "H 2.462 2.556 -0.037", "H 0.236 3.238 -0.877", "H 1.183 1.051 -1.542", "H 0.168 -1.297 -0.347", "H -2.360 -0.377 1.493", "H 0.152 -0.851 -3.678", "H -1.114 -0.538 -2.667", "H 0.510 -2.810 -0.664", "H 0.083 -1.617 -2.215", "H -1.539 0.233 -0.980", "H -1.766 1.279 -2.140"], "saddle 2": ["Ge -1.772 1.100 1.074", "Si -0.368 -0.832 1.309", "Ge -0.517 -1.057 3.771", "H 1.168 -0.700 1.401", "O -0.314 -0.740 -1.710", "O 0.531 -0.690 -0.297", "O -0.265 1.744 -2.355", "O 1.834 1.770 -0.636", "O 1.414 -2.000 -3.166", "H -0.958 2.396 1.301", "H -2.914 1.105 2.119", "H -2.434 1.232 -0.319", "H -1.060 -2.110 0.974", "H -0.042 0.202 4.556", "H -1.956 -1.332 4.304", "H 0.346 -2.218 4.354", "H 0.360 -1.214 -2.308", "H 1.517 0.857 -0.446", "H -0.331 0.252 -1.994", "H -1.022 2.182 -1.934", "H 0.517 1.977 -1.792", "H 2.705 1.658 -1.046", "H 2.312 -1.651 -3.040", "H 1.250 -1.932 -4.120"], "the products' complex": ["Ge -0.660 -2.369 0.130", "Si -0.586 -0.542 1.678", "Ge 1.651 -0.216 2.462", "H 0.141 2.039 0.496", "O -2.536 0.670 -1.230", "O -1.107 0.880 0.980", "O 0.887 2.563 0.118", "O 1.733 0.554 -1.552", "O -0.550 0.133 -2.992", "H -0.348 -3.687 0.873", "H -2.047 -2.515 -0.532", "H 0.388 -2.197 -0.987", "H -1.459 -0.870 2.842", "H 2.035 -1.334 3.455", "H 2.659 -0.251 1.295", "H 1.807 1.141 3.184", "H -3.099 -0.119 -1.196", "H -1.693 0.810 0.167", "H 1.507 1.289 -0.930", "H 1.476 2.735 0.868", "H 1.871 -0.217 -0.981", "H 0.296 0.286 -2.497", "H -1.843 0.464 -1.913", "H -0.522 0.749 -3.739"], "saddle 3": ["Ge 1.738 1.590 2.716", "Si 0.048 0.645 1.185", "Ge 1.425 0.440 -0.766", "H -0.219 -0.529 2.137", "O -1.283 -0.615 0.671", "O -2.189 -0.561 -0.700", "O -0.879 -2.184 -2.202", "O -0.128 -3.134 0.226", "O -2.056 1.851 -1.645", "H 2.308 2.967 2.261", "H 2.990 0.686 2.910", "H 1.208 1.835 4.160", "H -0.864 1.820 1.155", "H 2.451 1.596 -0.851", "H 0.633 0.436 -2.095", "H 2.237 -0.876 -0.723", "H -2.112 0.398 -1.040", "H -1.661 -1.163 -1.349", "H -0.457 -2.672 -1.450", "H -0.153 -1.712 -2.639", "H -0.505 -2.272 0.522", "H 0.815 -3.080 0.446", "H -2.193 2.524 -0.958", "H -1.155 2.011 -1.973"], "saddle 4": ["Ge -0.498 -1.135 2.243", "Si -0.691 1.177 1.664", "Ge 0.894 2.657 2.678", "H -0.304 1.294 0.078", "O -0.090 0.976 -3.001", "O -0.286 1.142 -1.180", "O 1.738 -0.972 -2.757", "O 0.285 -2.738 -1.277", "O -1.827 -1.024 -1.279", "H -0.496 -1.263 3.780", "H 0.827 -1.688 1.689", "H -1.677 -1.938 1.666", "H -2.089 1.678 1.748", "H 2.314 2.128 2.414", "H 0.637 2.701 4.197", "H 0.750 4.073 2.091", "H 0.323 1.849 -3.109", "H -0.908 0.346 -1.201", "H 1.090 -0.226 -2.903", "H 1.958 -1.297 -3.643", "H 0.875 -2.140 -1.806", "H 0.655 -2.723 -0.380", "H -2.356 -1.155 -0.477", "H -1.123 -1.722 -1.238"]}, "notes_on_the_results": {"doubts": ["For saddle 4: Its closed shell is unstable: letting the spins polarise lowers PBE0's energy by 0.01 eV in a small basis, but the energies are the closed shell's."]}, "run_times": ["search by a learned potential (OrbMol-v2) plus a model of solvation, 2 runs (24 atoms): 315 to 603 s each on 32 vCPUs (AMD EPYC).", "convergence of saddles, with the descents to their ends, by B3LYP-D4 in C-PCM water, in PySCF, 5 runs (24 atoms): 589 to 1,095 s each on 8 vCPUs (AMD EPYC).", "relaxation of the lowest candidates by B3LYP-D4 in C-PCM water, in PySCF, 4 runs (24 atoms): 209 to 493 s each on 8 vCPUs (AMD EPYC).", "vibrations by B3LYP-D4 in C-PCM water, in PySCF, 7 runs (24 atoms): 462 to 1,028 s each on 16 vCPUs (AMD EPYC, Intel Xeon).", "def2-TZVPD single points in PySCF, in four functionals in SMD water, and in ωB97M-V also in C-PCM and a vacuum, 13 runs (3 to 24 atoms): 18 to 1,421 s each on 4 vCPUs (AMD EPYC, Intel Xeon).", "search by a learned potential (OrbMol-v2) plus a model of solvation, 4 runs (11 to 13 atoms): 15 to 167 s each on 16 vCPUs (AMD EPYC, Intel Xeon).", "relaxation of the lowest candidates by B3LYP-D4 in C-PCM water, in PySCF, 5 runs (3 to 13 atoms): 17 to 130 s each on 4 vCPUs (AMD EPYC).", "vibrations by B3LYP-D4 in C-PCM water, in PySCF, 5 runs (3 to 13 atoms): 7 to 295 s each on 4 vCPUs (AMD EPYC, Intel Xeon).", "search by a learned potential (OrbMol-v2) plus a model of solvation, 2 runs (3 to 4 atoms): 10 to 60 s each on 4 vCPUs (AMD EPYC)."]}